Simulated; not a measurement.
{"formula": "TaCo2Ru", "space_group": "P4/mmm", "property": "optical response and colour of a metal", "method": {"name": "r²SCAN", "program": "dft", "known_error": "In our tests on 21 metals, its reflectance near 633 nm missed the measured one by 4 percentage points in the median, but by 19 to 28 in copper, TiN and AuAl₂, and in an earlier test by 38 in VN."}, "notes": ["The spectrum is that of independent particles, without local fields or spin–orbit coupling. The free electrons' damping isn't calculated, but taken as 0.1 eV. The transitions between bands are smeared by 0.1 eV, and their lifetimes, which would smooth peaks and dips, are left out.", "A reflectance is a flat surface's at normal incidence, and the colour is that of its mirror reflection in daylight. They and ε are means over polarisations. The film is free-standing and has that mean ε, and the sunlight is AM1.5G. The sphere is far smaller than the wavelength, and a value for a range is a mean over photon energy.", "These are the figures of the magnetic order that is given, and can change much with that order. The plasma energy and colour can be far off if the moments are false.", "The lowest plasmon is taken as the first energy at which ε₁ rises through zero with an ε₂ under 2, or under 5 if that zero is sharp. The strongest peak of energy loss can lie far higher. Over 8 eV ε₁ often grazes zero, so the plasmon can be many eV wide, and another zero could have counted. Its energy hasn't been tested against measurement.", "The remaining notes are on the crystal's structure and ground state.", "r²SCAN puts the magnetic metals Cr, Fe and Co too low in energy beside many of their compounds, so one that has been made can seem unstable, most of all where that element is among its competing phases.", "r²SCAN can give a metal moments that are too large, or that the real one lacks, and can choose the wrong order."], "values": {"unscreened_plasma_energy_of_free_electrons_eV": 5.22, "least_unscreened_plasma_energy_over_polarisations_eV": 4.64, "polarisation_of_plasmon_and_onset": "across c", "lowest_plasmon_eV": 16.59, "interband_onset_eV": null, "reflectance_percent": {"450 nm": 59, "550 nm": 59, "633 nm": 60, "650 nm": 59}, "permittivity_at_633_nm": {"ε1": 6.9, "ε2": 35}, "interband_ε2": {"0.5 eV": 64, "0.75 eV": 37, "1 eV": 33, "1.25 eV": 30, "1.5 eV": 31, "2 eV": 35, "3 eV": 25, "5 eV": 11}, "colour_CIELAB": {"L*": 81, "a*": 0, "b*": 0, "C*": 0}, "sunlight_absorbed_by_an_opaque_piece_percent": 39, "daylight_through_a_10_nm_film_percent": 13, "width_of_hyperbolic_range_eV": 0.0, "absorption_of_a_small_sphere_in_water_um2_per_um3": {"400 to 700 nm": 8.8, "700 to 1350 nm": 4.0}, "mean_interband_ε2_from_800_to_2500_nm": 36}, "structure": {"cell": {"a": 3.773, "c": 3.68}, "sites": [["Ta", "1a", 0, 0, 0], ["Co", "2e", 0, 0.5, 0.5], ["Ru", "1c", 0.5, 0.5, 0]], "relaxed_in": "r²SCAN", "starting_structure": "a calculated one from the Alexandria database"}, "ground_state": {"method": "r²SCAN", "program": "dft", "energy_above_hull_meV_per_atom": 61, "magnetic_order": "antiferromagnetic"}, "notes_on_the_results": {"notes": ["The free electrons' plasma energy is 5.22 eV (5.5 across c and 4.6 along c). The plasmon is given for light polarised across c, where the crystal conducts best. That polarisation's ε₁ first rises through zero at 1.08 eV, but with an ε₂ of 35 that is too damped to count as a plasmon. The lowest zero that is sharp, or has little loss, is the plasmon at 16.59 eV.", "For light polarised across c, the ε₂ of the transitions between bands is already over 1 at 0.3 eV, the lowest energy that is looked at, so no onset is given. A clear window, in which it stays under 1 just above the plasmon, is looked for only where the plasmon lies under 5 eV.", "The absorption of a small sphere of it in water has no strong, clear peak between 0.5 and 5 eV, but rises to 39 μm² per μm³ by 5 eV. The sphere's plasmon needs ε₁ near −3.5 and a small ε₂.", "From 2.15 eV to 2.65 eV, ε₁ is negative for one polarisation and positive for another, and that is the widest of several such stretches. But to count as hyperbolic it has to be larger in size than ε₂ in both, and no such range is 0.05 eV wide. Within that stretch it comes nearest at 2.40 eV, where ε is 7.7 + 33i across c and −4.9 + 26i along c."]}, "run_times": {"this_property": ["r²SCAN single point with independent-particle optics (8 atoms, 1,944 k-points, 139 bands, k·p interpolation between the k-points, spin-polarised): 2.5 min on 16 vCPUs (AMD EPYC)."]}}